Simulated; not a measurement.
{"formula": "FeSeBr7", "space_group": "Pc", "property": "altermagnetism and spin splitting", "method": {"name": "r²SCAN+U+rVV10 (U = 2.5 eV on Fe)", "program": "dft", "known_error": "Its classing of a given order agreed with a second analysis for all 137 antiferromagnets in our tests, so it is as sure as the calculated order and structure."}, "notes": ["The remaining notes are on the crystal's structure and ground state.", "In our tests on five chlorides and bromides, the gap in r²SCAN with a U was up to 1.5 eV too narrow.", "r²SCAN+U+rVV10 can choose the wrong magnetic order, or give one to a crystal that really has none."], "caution": "Some of these results are doubtful; see the notes after them.", "values": {"is_altermagnet": false, "largest_spin_moment_within_a_sphere_μB": 3.88, "best_other_order_less_best_altermagnet_meV_per_magnetic_atom": -0.4}, "structure": {"cell": {"a": 6.508, "b": 6.448, "c": 14.611, "beta": 100.38}, "sites": [["Fe", "2a", 0, 0.0054, 0], ["Se", "2a", 0.2778, 0.4242, 0.1637], ["Br", "2a", 0.1246, 0.3704, 0.765], ["Br", "2a", 0.3412, 0.1282, 1.0017], ["Br", "2a", 0.4726, 0.1954, 0.2712], ["Br", "2a", 0.5492, 0.3621, 0.6342], ["Br", "2a", 0.7789, 0.1488, 0.8703], ["Br", "2a", 0.9043, 0.1263, 0.1394], ["Br", "2a", 0.9779, 0.3573, 0.4922]], "relaxed_in": "r²SCAN+U+rVV10 (U = 2.5 eV on Fe)", "starting_structure": "a measured one from the Crystallography Open Database"}, "ground_state": {"method": "r²SCAN+U+rVV10", "program": "dft", "energy_above_hull_meV_per_atom": 18, "magnetic_order": "antiferromagnetic"}, "notes_on_the_results": {"notes": ["In the calculated order, spins are parallel out to 6.45 Å, and opposed in all of the Fe–Fe pairs at 6.51 Å and in all at 7.31 Å. The real crystal's pattern can be another.", "It isn't an altermagnet, since a translation takes one spin's atoms to the other's, which makes the two spins' bands the same at every k-point. Of the orders that were searched, the best altermagnet lies within 0.5 meV per Fe of it, which is too close to rank. That compares the best order of each sort on the structure and k-points of the search's rougher runs, and so leaves out what each gains by relaxing."]}}